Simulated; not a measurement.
{"formula": "Mn2Ni4Zn3", "space_group": "P-3m1", "property": "magnetic ground state among collinear orders", "method": {"name": "r²SCAN", "program": "dft", "known_error": "On metals of V to Ni other than oxides and halides in our tests, it told rightly whether a magnet has a net moment or is an antiferromagnet in 82 of 96, made strong magnets' net moments 14% too large on average, and gave moments to 13 of 22 that have no magnetic order. Its competing phases and elements may have used any of our builds. Put on one zero, their energies agreed within 0.13 meV per atom in nine of ten, but about one magnetic run in fifty ended in another state."}, "notes": ["The moments are spins alone, and a site's is that within a sphere whose radius is about 0.4 of its atom's shortest bond.", "A label such as Ni1 counts that element's sites, in the structure's order.", "Moments that are too large can reverse the polarisation's sign, as they do in iron.", "In our tests r²SCAN made most magnetic metals' net moments too large, a few by over half. A weak moment can be several times too large, and even a large one may not be real."], "caution": "Some of these results are doubtful; see the notes after them.", "structure": {"cell": {"a": 4.066, "c": 7.568}, "sites": [["Mn", "2d", "1/3", "2/3", 0.2182], ["Ni", "2c", 0, 0, 0.3306], ["Ni", "2d", "1/3", "2/3", 0.891], ["Zn", "1a", 0, 0, 0], ["Zn", "2d", "1/3", "2/3", 0.5662]], "relaxed_in": "r²SCAN", "starting_structure": "a calculated one from the Alexandria database"}, "values": {"magnetic_order": "ferromagnetic", "kind_of_order_is_decided_in_this_method": true, "net_moment_μB_per_formula_unit": 9.24, "magnetisation_T": 0.99, "site_moments_μB": {"Mn": 3.62, "Ni1": 0.44, "Ni2": 0.66, "Zn1": -0.04}, "spin_polarisation_at_fermi_level_percent": -9, "list_of_orders": [{"order": "parallel spins", "energy_meV_per_magnetic_atom": 0}, {"order": "spins opposed in none of the Mn–Mn pairs at 4.06 Å and all at 4.87 Å", "energy_meV_per_magnetic_atom": 5.6}, {"order": "spins opposed in 1/3 of the Mn–Mn pairs at 4.06 Å and none at 4.87 Å", "energy_meV_per_magnetic_atom": 64}, {"order": "spins opposed in 2/3 of the Mn–Mn pairs at 4.06 Å and 1/3 at 4.87 Å", "energy_meV_per_magnetic_atom": 75}]}, "ground_state": {"method": "r²SCAN", "program": "dft", "energy_above_hull_meV_per_atom": 31}, "notes_on_the_results": {"notes": ["By their coarse meshes of k-points, the list's energies can be several meV off.", "The polarisation is averaged over about 0.1 eV, and is negative since it favours the minority spin.", "The crystal's relaxation moved far from the starting structure.", "The crystal's relaxation began in space group C2/m with 9 atoms in the primitive cell, and ended within 0.03 Å of the higher symmetry of space group P-3m1.", "This is the lowest state found from 14 collinear starts. The list's distances and energies, per magnetic atom, are from rougher runs with fewer k-points, on the structure relaxed from parallel spins. With the two compared states relaxed and with the full k-points, the best other state lies 5.7 meV per magnetic atom higher. The list leaves out further states, from +77 up. The atoms that count as magnetic here are all of the Mn and half of the Ni."]}}